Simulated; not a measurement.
{"formula": "CoPdPt2O6", "space_group": "Cmmm", "property": "phonon spectrum", "method": {"name": "harmonic phonons by finite displacements in r²SCAN+U", "program": "The DFT code for the forces and phonopy 4.13 for the interpolation, with our own scripts for the force constants and sums", "known_error": "In our tests of r²SCAN on magnetic insulators, mostly with a U, the highest optical frequency at Γ, without any longitudinal shift, was typically 1% from the measured one and at worst 35% (17 crystals), and the entropy, which lacks the spins' part, up to 22% too low (4)."}, "notes": ["The force constants are from frozen waves at 8 distinct wavevectors, on a superlattice that is at least 12 Å across.", "The LO–TO splitting is from Born charges and ε∞ found by perturbation theory with PBEsol+U, on the crystal as relaxed in PBEsol+U, with a U of 3.32 eV on Co, so the longitudinal modes and the highest frequency are less sure than the rest.", "The optical frequencies at Γ are without the shift of the longitudinal modes.", "The sums over the modes are given whether or not the crystal survives to each temperature, and leave out anharmonicity, thermal expansion and the spins' part.", "An instability between the calculated wavevectors could be missed, as could a weak one to a uniform strain.", "The Debye temperature is that of a Debye spectrum with the same mean frequency, and can lie far from the usual one, which rests on the sound waves.", "Wavevectors q are in the reciprocal axes of the conventional cell. After ≡ comes the shortest equivalent one.", "The values leave out spin–orbit coupling.", "The remaining notes are on the crystal's structure and ground state.", "In our tests on oxides, the gap in r²SCAN with a U missed measured ones by 0.5 eV on average, and was about as often too wide as too narrow.", "r²SCAN+U can choose the wrong magnetic order, or give one to a crystal that really has none."], "caution": "Some of these results are doubtful; see the notes after them.", "values": {"has_imaginary_modes": false, "highest_frequency_cm-1": 753, "optical_frequencies_at_gamma_cm-1": [106, 130, 146, 158, 167, 180, 220, 234, 275, 299, 325, 369, 434, 441, 491, 521, 541, 559, 569, 606, 617, 632, 635, 689, 699, 722, 728], "highest_longitudinal_frequency_at_gamma_cm-1": 730, "frequencies_at_zone_boundary_cm-1": {"q = (1, 0, 0) ≡ (0, 1, 0)": [48, 64, 118, 118, 141, 147, 156, 158, 161, 188, 206, 227, 343, 379, 403, 433, 446, 459, 461, 554, 567, 581, 589, 600, 614, 650, 700, 700, 724, 734], "q = (1/2, 1/2, 0)": [67, 84, 89, 103, 130, 132, 161, 170, 171, 181, 208, 262, 310, 369, 392, 412, 446, 459, 491, 552, 555, 572, 593, 612, 642, 657, 693, 704, 724, 730], "q = (1, 0, 1/2)": [98, 121, 157, 161, 162, 192, 196, 216, 223, 262, 273, 276, 308, 309, 405, 422, 474, 510, 525, 541, 556, 574, 576, 586, 626, 630, 649, 667, 722, 745], "q = (1/2, 1/2, 1/2)": [105, 140, 155, 160, 161, 169, 183, 207, 214, 251, 264, 273, 296, 377, 431, 439, 442, 480, 480, 522, 527, 572, 582, 604, 645, 647, 653, 657, 735, 738], "q = (0, 0, 1/2)": [107, 147, 153, 161, 163, 165, 191, 207, 218, 247, 260, 267, 281, 415, 417, 449, 451, 460, 500, 519, 522, 527, 593, 616, 626, 650, 650, 670, 713, 753]}, "dispersion_cm-1": {"(ζ, 0, 0)": {"ζ = 0": [0, 0, 0, 118, 130, 146, 158, 168, 180, 220, 234, 275, 299, 325, 369, 434, 441, 491, 524, 541, 559, 569, 606, 617, 635, 658, 689, 699, 722, 730], "ζ = 1/2*": [68, 70, 91, 116, 127, 133, 151, 155, 175, 206, 210, 255, 302, 370, 407, 412, 431, 467, 489, 552, 553, 573, 597, 609, 639, 662, 692, 703, 723, 731], "ζ = 1": [48, 64, 118, 118, 141, 147, 156, 158, 161, 188, 206, 227, 343, 379, 403, 433, 446, 459, 461, 554, 567, 581, 589, 600, 614, 650, 700, 700, 724, 734]}, "(0, ζ, 0)": {"ζ = 0": [0, 0, 0, 106, 130, 157, 158, 167, 180, 225, 234, 279, 299, 325, 369, 435, 441, 491, 521, 550, 559, 569, 606, 617, 632, 635, 689, 708, 722, 728], "ζ = 1/2*": [26, 53, 99, 115, 124, 131, 159, 165, 172, 203, 214, 262, 346, 354, 358, 428, 448, 473, 499, 558, 565, 569, 601, 607, 622, 644, 695, 703, 726, 729], "ζ = 1": [48, 64, 118, 118, 141, 147, 156, 158, 161, 188, 206, 227, 343, 379, 403, 433, 446, 459, 461, 554, 567, 581, 589, 600, 614, 650, 700, 700, 724, 734]}, "(0, 0, ζ)": {"ζ = 0": [0, 0, 0, 106, 130, 146, 166, 167, 180, 220, 234, 275, 299, 325, 369, 434, 445, 491, 521, 541, 559, 569, 606, 632, 635, 658, 689, 699, 722, 728], "ζ = 1/4*": [66, 70, 108, 142, 157, 173, 187, 200, 203, 215, 218, 256, 323, 361, 392, 433, 464, 487, 501, 520, 557, 559, 605, 631, 639, 640, 668, 693, 702, 736], "ζ = 1/2": [107, 147, 153, 161, 163, 165, 191, 207, 218, 247, 260, 267, 281, 415, 417, 449, 451, 460, 500, 519, 522, 527, 593, 616, 626, 650, 650, 670, 713, 753]}}, "density_of_states": {"bin_width_cm-1": 40, "percent_of_modes": [0, 2, 6, 10, 10, 7, 5, 2, 2, 3, 6, 7, 3, 6, 7, 6, 8, 5, 5]}, "mean_frequency_cm-1": 397, "mean_frequency_by_element_cm-1": {"Co": 169, "Pd": 221, "Pt": 204, "O": 529}, "debye_temperature_of_the_mean_frequency_K": 762, "widest_gap_cm-1": 0, "zero_point_energy_meV_per_atom": 73.8, "vibrational_free_energy_meV_per_atom": {"50 K": 74, "100 K": 72, "200 K": 64, "298 K": 50, "600 K": -30, "1000 K": -189}, "vibrational_entropy_J_per_K_mol_atoms": {"50 K": 1.0, "100 K": 4.2, "200 K": 11.2, "298 K": 17.6, "600 K": 32.1, "1000 K": 44.1}, "isochoric_heat_capacity_J_per_K_mol_atoms": {"50 K": 2.5, "100 K": 7.0, "200 K": 13.8, "298 K": 18.0, "600 K": 22.7, "1000 K": 24.1}, "isochoric_specific_heat_at_298_K_J_per_g_K": 0.277, "mean_on_site_force_constant_N_per_m": {"Co": 114, "Pd": 414, "Pt": 661, "O": 285}, "rms_displacement_along_one_axis_at_298_K_Å": null, "rms_displacement_along_one_axis_at_0_K_Å": null, "rms_displacement_by_axis_at_298_K_Å": null}, "structure": {"cell": {"a": 7.051, "b": 9.942, "c": 3.17}, "sites": [["Co", "2a", 0, 0, 0], ["Pd", "2b", 0.5, 0, 0], ["Pt", "4f", 0.25, 0.25, 0.5], ["O", "4j", 0, 0.1483, 0.5], ["O", "8p", 0.2131, 0.3721, 0]], "relaxed_in": "r²SCAN+U (U = 2.3 eV on Co)", "starting_structure": "a calculated one from the Open Quantum Materials Database"}, "ground_state": {"method": "r²SCAN+U", "program": "dft", "energy_above_hull_meV_per_atom": 0, "magnetic_order": "antiferromagnetic"}, "notes_on_the_results": {"notes": ["No mode is imaginary at the wavevectors that were calculated. Between them the interpolation dips to 5i cm⁻¹ in a few modes, which is probably its own error.", "The zone's boundary is listed only where a wave doubles the cell. The softest mode there has 83% of its kinetic energy on Pt and 17% on O, and moves the atoms mostly along c.", "The spectrum has no gap wider than 6 cm⁻¹.", "The displacements are unsettled and may be far off, and the sums at 50 to 200 K are less sure than the rest, since they rest on the longest waves, which the interpolation makes too soft.", "The forces are those of its calculated antiferromagnetic order at 0 K.", "The dispersion's lines are in the reciprocal axes of the conventional cell, and run from Γ up to the wave that doubles the primitive cell. A point with * is interpolated, which is least sure for the lowest branches, and can make a real mode imaginary. At ζ = 0 the longitudinal modes have their shift for that direction. Here the interpolation may well make the lowest modes too soft."]}, "run_times": {"this_property": ["r²SCAN+U single point, 66 runs (spin-polarised): from 26 s (20 atoms, 360 k-points) to 6.7 min (40 atoms, 180 k-points) on 16 vCPUs, summing to 4.1 h.", "PBEsol+U single point, 5 runs (20 atoms, spin-polarised): from 8 s (3×3×3 k-mesh, light settings) to 33 s (192 k-points) on 4 vCPUs (AMD EPYC), summing to 86 s.", "PBEsol+U single point (20 atoms, 6×6×6 k-mesh, spin-polarised): 16 s on 16 vCPUs (AMD EPYC).", "PBEsol+U search for the lowest filling of the orbitals, 2 runs (20 atoms, 16 k-points, spin-polarised, light settings): 10 to 39 s each on 4 vCPUs (AMD EPYC).", "PBEsol+U relaxation (20 atoms, 75 k-points, spin-polarised, 5 steps): 14 s on 16 vCPUs (AMD EPYC).", "PBEsol+U single point with band energies, 2 runs (20 atoms, 192 k-points, spin-polarised): 13 s (bands at 18 k-points) and 21 s (bands at 103 k-points) on 16 vCPUs (AMD EPYC).", "PBEsol+U DFPT permittivity and Born charges with their ground state (20 atoms, 192 k-points, further k-points of its own for the field's response, spin-polarised): 2.7 min on 16 vCPUs (AMD EPYC).", "phonopy, phonon spectrum and thermal properties from given force constants (10 atoms): 4 s on 4 vCPUs (AMD EPYC).", "phonopy, phonon density of states from given force constants (10 atoms): 3 s on 4 vCPUs (AMD EPYC).", "phonopy, phonon dispersion from given force constants (10 atoms): 2 s on 4 vCPUs (AMD EPYC).", "Together these used 67 vCPU-hours."]}}